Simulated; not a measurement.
{"fragment": "SiHBr2", "formula": "SiHBr2", "face": "tetragonal MoSi₂(110)", "about": "Part of a network of reactions for the thermal atomic layer deposition of MoSi2 on itself. The slab was cut from the crystal at rev-vdW-DF2's lattice (a = 3.215, c = 7.867 Å), and is 6.8 Å thick, with its lowest 50% of atoms held and Mo and Si outermost. In rev-vdW-DF2 its surface energy is 8% above that of the lowest face that was tried, (112), at chemical potentials midway between those of the film's equilibria with its two neighbouring solids. In rev-vdW-DF2's tests of this slab with Cl, CO and an adatom, a finer k-mesh than the energies' moved an energy of adsorption by up to 0.005 eV (0.2%), a wider cell (where the site was the same) by 0.007 eV (0.3%), and more held layers by 0.04 eV (2.1%), where the percentages are of those energies' mean size. The film is taken to be this form of the crystal, though it may grow in another, or be amorphous.", "method": "Plane-wave PAW DFT. rev-vdW-DF2 made the structures and vibrations, from starts that learned potentials proposed, and r²SCAN+rVV10, optB88-vdW and RPBE are single points on those structures. optB88-vdW is close kin to rev-vdW-DF2, so their agreement shows little, and RPBE has no dispersion, so it binds large fragments too weakly. A star marks what is adsorbed. Each fragment is alone in its cell on a clean face, where a film that grows is crowded and rough. Energies are electronic, with no zero-point energy unless they say so. The slab is Mo28Si56, with its lowest 42 atoms held, in a cell of 1.25 nm² by 22.5 Å, with a dipole correction. Its k-mesh is 2×2 shifted for structures and 3×3 for energies, which are extrapolated from a Gaussian smearing of 0.2 eV. Each energy had a search for lower electronic states. rev-vdW-DF2's also tested for a magnet, and the other methods have spin only where it found one. Free molecules and solids were relaxed in rev-vdW-DF2 too, in cells and meshes of their own, and each method has one cutoff for them and the slab. Atoms count as bonded within 1.22 times the sum of their covalent radii plus 0.1 Å, and hollows of different stacking aren't told apart. Wavenumbers are with the slab held still, so by the reduced mass the stretch of a bond to one of its atoms is too low, by up to about half where that atom is much the lighter.", "search": "The learned potential PET-MAD relaxed 112 starts, which were made by docking it at random sites. It then tried 64 changes to the lowest. Another learned potential relaxed 144 more starts. DFT relaxed 3 of the proposed structures.", "known_errors": ["Against 9 binding energies of H, O and small molecules on Ru, Rh and Ir, derived from measurements, the mean absolute error was 0.33 eV (29% of the mean size) in rev-vdW-DF2, 0.49 (43%) in r²SCAN+rVV10, 0.33 (29%) in optB88-vdW and 0.29 (25%) in RPBE. In rev-vdW-DF2, all of them were too strong. RPBE's error is mostly that of NH₃ and two alkanes, which it binds too weakly or not at all. In rev-vdW-DF2, 7 differences between them of over 0.2 eV (0.61 on average) were 25% off, and 100% had the right sign. So rev-vdW-DF2 missed our pass mark (0.2 eV and 25%, with differences under 50% off and 85% right in sign). Trends between faces are barely tested. No measured case had a halogen, a precursor or a large ligand, or was on Mo or a compound.", "A random 75 early fragments were searched again, about three times as hard and from another seed. In rev-vdW-DF2 that found a state over 0.1 eV lower (3% of a mean formation energy) in 6 of them, by at most 0.8 eV. The larger ones among them had had about 50 to 65 starts on PET-MAD, where later ones have 112."], "first_starts_that_became_something_else_on_PET-MAD": {"SiH* + 2 Br*": 14, "SiBr* + Br* + H*": 7, "SiHBr* + Br*": 1}, "formation_energy_eV": {"reaction": "2 HBr(g) + SiH4(g) → SiHBr2* + 2.5 H2(g)", "rev-vdW-DF2": -3.5, "r²SCAN+rVV10": -3.44, "optB88-vdW": -3.48, "RPBE": -2.19, "range": "1.31 eV, 42% of their mean size (0.06 eV without RPBE)", "signs": "agree"}, "in_rev-vdW-DF2": {"bonded": "Br to 1 Mo (×2); Si to 1 Mo and 1 Si", "bonds_to_the_slab_Å": {"Br1–Mo(s)": [2.77], "Si2–Mo(s)": [2.48], "Si2–Si(s)": [2.76], "Br4–Mo(s)": [2.76]}, "own_bonds_Å": {"Br1–Si2": 2.56, "Si2–H3": 1.51, "Si2–Br4": 2.54}, "bader_charge_e": -0.56, "bader_charges_e": {"Br1": -0.52, "Si2": 1.11, "H3": -0.62, "Br4": -0.53}, "work_function_eV": {"clean": 4.45, "with_it": 4.7}, "d_band_centre_of_the_bonded_atoms_when_clean_eV": -0.11, "largest_move_of_a_slab_atom_Å": 0.22, "wavenumbers_cm-1": "48 66 81 107 120 125 177 205 279 605 642 2058", "poses_and_their_eV_above_it_on_the_structures_mesh": [["Br to 1 Mo (×2); Si to 1 Mo and 1 Si", 0.0], ["Br to 1 Mo (×2); Si to 1 Mo and 1 Si", 0.04]], "structure_Å": "Br1 0.00 0.00 2.54; Si2 2.52 0.20 2.17; H3 2.74 0.46 3.64; Br4 2.73 -2.30 2.53; Mo(s) -0.95 -0.25 -0.06; Si(s) 1.54 -0.81 -0.20; Mo(s) 3.22 1.12 -0.02; Mo(s) 2.46 -3.20 -0.06"}, "doubts": ["Some of these results are doubtful; see the notes after them."], "notes_on_the_results": {"doubts": ["In DFT 1 of its 3 starts didn't stay whole, and the lowest of those became SiHBr* + Br*, so this minimum may be a high and short-lived one, whose energy is no guide to how strongly the face binds it."]}, "run_times": ["a search for a fragment's poses with the learned potential PET-MAD (88 atoms): 384 s on 16 vCPUs (AMD EPYC).", "relaxations with a learned potential, and not DFT (88 atoms): 15 s on one shared H100.", "rev-vdW-DF2 relaxation of a slab, 4 runs (84 to 88 atoms): 23 to 342 s each on 16 vCPUs (AMD EPYC, Intel Xeon).", "rev-vdW-DF2 single point on a slab, with a search for lower electronic states, 3 runs (84 to 88 atoms): 35 to 324 s each on 16 vCPUs (AMD EPYC, Intel Xeon).", "r²SCAN+rVV10 single point on a slab, with a search for lower electronic states, 2 runs (84 to 88 atoms): 92 to 251 s each on 16 vCPUs (AMD EPYC, Intel Xeon).", "optB88-vdW single point on a slab, with a search for lower electronic states, 2 runs (84 to 88 atoms): 53 to 63 s each on 16 vCPUs (Intel Xeon).", "RPBE single point on a slab, with a search for lower electronic states, 2 runs (84 to 88 atoms): 43 to 101 s each on 16 vCPUs (AMD EPYC, Intel Xeon).", "rev-vdW-DF2 force constants of an adsorbate by finite differences in the DFT code (88 atoms): 476 s on 16 vCPUs (Intel Xeon)."]}